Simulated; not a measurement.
{"series": "Single impacts of Ar at 50 eV on W(110), along the normal, aimed at point 1 of an evenly scattered sequence", "what_changes": "the surface's ending or coverage, and with it the atoms at the aim", "about": "These values are gathered from the members' own records, and the series may have further members that aren't given here. A pair of members is compared in the methods that have both. The methods disagree on it if two put it in opposite orders, each by more than any stated margin, and it's otherwise too close to tell if one is within that margin. Signs are counted likewise. A percentage is null where the mean size is within the margin. Agreement between methods doesn't show that they're right.", "quantities": [{"quantity": "the share of its energy that the projectile takes away, in %", "methods_and_checks": [{"for": ["bare W(110)"], "about": "Each value is from one trajectory of a neutral atom into a slab at rest, by Born–Oppenheimer dynamics in VASP in the functional that is named. In r²SCAN this method passed our check against measured scattering and trapping of noble gases on Pt and W, which doesn't test damage or sputtering. The periodic cells are small, which can change what leaves and the damage. Such cells were tested against much larger ones with Ar, on a learned potential. Where either cell lost an atom off its top, both lost as many in about 70%. The counts of broken bonds differed by 28% of their mean. Bonds are judged by distance."}, {"for": ["bare W(110), after adding 7.1 Cl per nm²"], "about": "Each value is from one trajectory of a neutral atom into a slab at rest, by Born–Oppenheimer dynamics in VASP in the functional that is named. It hasn't been checked against measurements. The periodic cells are small, which can change what leaves and the damage. Such cells were tested against much larger ones with Ar, on a learned potential. Where either cell lost an atom off its top, both lost as many in about 70%. The counts of broken bonds differed by 28% of their mean. Bonds are judged by distance."}], "members": [{"member": "bare W(110)", "note": "In r²SCAN: The Ar is reflected, and keeps 26.26 eV (52.5% of its energy). Nothing else leaves within 373 fs. No bond is left broken or new.", "r²SCAN": 52.5}, {"member": "bare W(110), after adding 7.1 Cl per nm²", "note": "In r²SCAN: The Ar is reflected, and keeps 18.67 eV (37.3% of its energy). Nothing else leaves within 564 fs. Its own record lists a doubt.", "r²SCAN": 37.3}]}, {"quantity": "the projectile's greatest depth beneath the top layer of W atoms, in Å", "methods_and_checks": [{"for": ["bare W(110)"], "about": "Each value is from one trajectory of a neutral atom into a slab at rest, by Born–Oppenheimer dynamics in VASP in the functional that is named. In r²SCAN this method passed our check against measured scattering and trapping of noble gases on Pt and W, which doesn't test damage or sputtering. That layer's height is the one above which the slab at rest has about one such atom per 30 Å²."}, {"for": ["bare W(110), after adding 7.1 Cl per nm²"], "about": "Each value is from one trajectory of a neutral atom into a slab at rest, by Born–Oppenheimer dynamics in VASP in the functional that is named. It hasn't been checked against measurements. That layer's height is the one above which the slab at rest has about one such atom per 30 Å²."}], "members": [{"member": "bare W(110)", "note": "Its highest W, which is bonded to 10 W, lies 0.0 Å above that layer, and its highest atom of any kind 0.0 Å.", "r²SCAN": -0.75}, {"member": "bare W(110), after adding 7.1 Cl per nm²", "note": "Its highest W, which is bonded to 10 W and 2 Cl, lies 0.0 Å above that layer, and its highest atom of any kind 2.0 Å. Its own record lists a doubt.", "r²SCAN": -1.13}]}, {"quantity": "the greatest kinetic energy of any of the slab's atoms, in eV", "methods_and_checks": [{"for": ["bare W(110)"], "about": "Each value is from one trajectory of a neutral atom into a slab at rest, by Born–Oppenheimer dynamics in VASP in the functional that is named. In r²SCAN this method passed our check against measured scattering and trapping of noble gases on Pt and W, which doesn't test damage or sputtering."}, {"for": ["bare W(110), after adding 7.1 Cl per nm²"], "about": "Each value is from one trajectory of a neutral atom into a slab at rest, by Born–Oppenheimer dynamics in VASP in the functional that is named. It hasn't been checked against measurements."}], "members": [{"member": "bare W(110)", "r²SCAN": 12.88}, {"member": "bare W(110), after adding 7.1 Cl per nm²", "note": "Its own record lists a doubt.", "r²SCAN": 10.34}]}, {"quantity": "the potential energy at the step with the greatest force on the projectile, in eV", "methods_and_checks": ["Single points in VASP on structures from one r²SCAN trajectory for each member, counted from the slab at rest and the projectile far away. All the methods share those structures, and what an impact leaves is partly chance, so their agreement doesn't make a jump between members a trend. No such energy has been checked against a measurement."], "members": [{"member": "bare W(110)", "r²SCAN": 29.31, "r²SCAN+rVV10": 29.1, "PBEsol": 28.14, "RPBE": 30.17}, {"member": "bare W(110), after adding 7.1 Cl per nm²", "note": "Its own record lists a doubt.", "r²SCAN": 25.05, "r²SCAN+rVV10": 24.79, "PBEsol": 23.66, "RPBE": 25.97}], "agreement": {"margin": 0.2, "all methods": {"on_each_member's_sign": {"agree": 2, "disagree": 0}, "on_each_pair's_order": {"agree": 1, "disagree": 0}}, "r²SCAN+rVV10 against r²SCAN": {"on_each_member's_sign": {"agree": 2, "disagree": 0}, "on_each_pair's_order": {"agree": 1, "disagree": 0}, "mean_difference": -0.235, "mean_absolute_difference_as_percent_of_the_mean_size": 0.9, "mean_absolute_difference_in_changes_between_members_as_percent_of_their_mean_size": 1.2}, "PBEsol against r²SCAN": {"on_each_member's_sign": {"agree": 2, "disagree": 0}, "on_each_pair's_order": {"agree": 1, "disagree": 0}, "mean_difference": -1.28, "mean_absolute_difference_as_percent_of_the_mean_size": 4.7, "mean_absolute_difference_in_changes_between_members_as_percent_of_their_mean_size": 5.2}, "RPBE against r²SCAN": {"on_each_member's_sign": {"agree": 2, "disagree": 0}, "on_each_pair's_order": {"agree": 1, "disagree": 0}, "mean_difference": 0.89, "mean_absolute_difference_as_percent_of_the_mean_size": 3.3, "mean_absolute_difference_in_changes_between_members_as_percent_of_their_mean_size": 1.4}}}]}